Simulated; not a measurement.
{"material": "amorphous In₂O₃ on GaN", "family": "amorphous insulators on GaN and silicon carbide", "design": {"channel": "GaN", "host": "In", "guest": null, "share": 0.3, "nitrogen": 0}, "what": "one cell of amorphous In₂O₃", "formula": "In46O69", "method": "Quenched from the melt with the learned potential PET-MAD, which also gave the vibrations, and relaxed with its cell in r²SCAN (our DFT code). The gap with vibrations is from one snapshot, so its difference from the gap at rest is noisy. A gap is at Γ. It passes over one filled level for every 20 anions, and up to as many empty ones that are spread over fewer than ten atoms. The optical permittivity is from r²SCAN in VASP.", "check_against_measurements": {"summary": "Barriers for holes were compared with 18 photoemission values from three groups, mostly of simple oxides on GaN. A change of insulator within one group's values was 0.63 eV off, against 1.03 eV for predicting no change, but among the metal oxides alone it was hardly better than predicting no change. Barriers for electrons failed the same check (1.6 eV off, no better than no change), and oxynitrides, the interface's own dipole and the other properties are unchecked.", "properties": {"barrier for holes": {"bar": "missed, with an error in a change of 0.63 eV, where 0.5 was allowed and predicting no change gives 1.03", "least_change_taken_as_resolved": "0.65 eV"}}, "failed": {"barrier for electrons": "an error in a change of 1.63 eV, against a bar of 0.50 and 1.60 for predicting no change"}}, "known_limit": "Against 12 measured cases on GaN and SiC, ten of this method's conduction edges were within about 0.8 eV, as often high as low. MgO's was about 3 eV too low, and that of an oxide of Al and Ti 1.5 eV too high. So a change in the barrier for electrons between insulators was no better than predicting none.", "caveats": ["By our own rule, a cell is partly crystallised if its cations' strongest Bragg peak is over half a perfect crystal's. Glassy ones have 0.15 to 0.4 of it, and some lie between.", "The hybrid's gaps of these glasses can miss those of real films by about 2 eV either way. Silica's is 9.9 eV against a measured 8.9 (Afanas'ev and Stesmans, 2000), and MgO's barriers on GaN are 2.3 eV for holes and 0.1 for electrons, against a measured 1.2 and 2.8 (Supardan and colleagues, 2019)."], "quench_ps": 14.4, "partly_crystallised": false, "density_g_cm3": 6.962, "optical_permittivity_zz": 4.854, "gap_ev": {"r2scan": 1.099, "hse06": 2.036, "dielectric_dependent_pbe0": 2.359, "dielectric_dependent_pbe0_with_vibrations": 2.254}, "cations": {"In": {"anions_around": 5.587, "median_bond_angstrom": 2.17}}, "largest_force_left_ev_angstrom": 0.017, "structure_from_learned_potential": {"lattice_angstrom": [[11.521, 0.0, 0.0], [0.0, 11.521, 0.0], [0.0, 0.0, 11.521]], "sites_fractional": [["O", 0.4662, 0.1421, 0.766], ["In", 0.4404, 0.99, 0.3851], ["O", 0.6465, 0.951, 0.7093], ["O", 0.3711, 0.6825, 0.0644], ["In", 0.9697, 0.4176, 0.9345], ["O", 0.1588, 0.8662, 0.5084], ["In", 0.3232, 0.0492, 0.093], ["In", 0.1982, 0.6183, 0.0705], ["In", 0.8692, 0.665, 0.439], ["O", 0.4905, 0.8184, 0.3703], ["O", 0.2151, 0.9188, 0.0086], ["In", 0.8874, 0.9531, 0.3237], ["O", 0.0186, 0.6736, 0.5458], ["In", 0.0358, 0.9264, 0.0611], ["O", 0.705, 0.9416, 0.2865], ["In", 0.9947, 0.6925, 0.8563], ["In", 0.6539, 0.7681, 0.2493], ["In", 0.2403, 0.8583, 0.8416], ["O", 0.8645, 0.8747, 0.4949], ["In", 0.9027, 0.1713, 0.1078], ["O", 0.4454, 0.8984, 0.8739], ["O", 0.8324, 0.539, 0.2983], ["O", 0.9193, 0.2396, 0.7505], ["O", 0.2809, 0.3713, 0.4419], ["O", 0.6618, 0.4432, 0.1102], ["In", 0.8975, 0.1595, 0.5839], ["O", 0.1436, 0.4345, 0.9874], ["O", 0.357, 0.4039, 0.7632], ["In", 0.0388, 0.1186, 0.818], ["O", 0.0821, 0.1369, 0.5129], ["O", 0.8556, 0.1119, 0.4138], ["In", 0.1526, 0.3042, 0.5789], ["O", 0.551, 0.8466, 0.1142], ["O", 0.9501, 0.7732, 0.3129], ["O", 0.4241, 0.3697, 0.0135], ["O", 0.2989, 0.2094, 0.6158], ["O", 0.349, 0.5974, 0.5083], ["In", 0.6774, 0.3876, 0.5517], ["In", 0.5157, 0.7531, 0.9604], ["O", 0.7565, 0.4774, 0.8379], ["O", 0.9214, 0.5785, 0.0059], ["In", 0.787, 0.8843, 0.829], ["In", 0.2097, 0.6967, 0.5969], ["O", 0.6188, 0.0335, 0.4812], ["In", 0.9817, 0.5069, 0.6129], ["In", 0.5454, 0.1328, 0.6107], ["In", 0.5747, 0.2702, 0.0951], ["O", 0.279, 0.1752, 0.9693], ["O", 0.5071, 0.0923, 0.0628], ["O", 0.293, 0.1019, 0.4088], ["O", 0.9755, 0.3441, 0.5289], ["In", 0.7071, 0.6191, 0.7186], ["O", 0.8024, 0.5347, 0.5747], ["O", 0.7208, 0.1754, 0.1665], ["In", 0.2992, 0.2036, 0.795], ["In", 0.1952, 0.4799, 0.8086], ["O", 0.6997, 0.7252, 0.4192], ["O", 0.3233, 0.9386, 0.2376], ["O", 0.8554, 0.7453, 0.7226], ["O", 0.6779, 0.7305, 0.8727], ["In", 0.553, 0.0599, 0.8901], ["In", 0.4085, 0.4299, 0.5813], ["O", 0.4969, 0.3635, 0.2413], ["In", 0.6763, 0.997, 0.1166], ["In", 0.6898, 0.1506, 0.3515], ["O", 0.5714, 0.4745, 0.6861], ["O", 0.5393, 0.5703, 0.9558], ["O", 0.7463, 0.3302, 0.3839], ["O", 0.9406, 0.8471, 0.9281], ["In", 0.3954, 0.7762, 0.2163], ["O", 0.1801, 0.6495, 0.8949], ["In", 0.1333, 0.8238, 0.323], ["O", 0.7141, 0.2317, 0.6421], ["In", 0.1311, 0.1414, 0.326], ["In", 0.2296, 0.5245, 0.358], ["O", 0.1962, 0.0298, 0.7592], ["In", 0.3967, 0.2563, 0.3542], ["O", 0.1052, 0.7853, 0.7358], ["O", 0.508, 0.2841, 0.5149], ["O", 0.8759, 0.9906, 0.1401], ["In", 0.5171, 0.6633, 0.4606], ["O", 0.1365, 0.2919, 0.7753], ["In", 0.6921, 0.8784, 0.5372], ["In", 0.2348, 0.0357, 0.5737], ["O", 0.6097, 0.2657, 0.9074], ["In", 0.7641, 0.2875, 0.8217], ["O", 0.7153, 0.0094, 0.9401], ["In", 0.925, 0.6546, 0.1741], ["O", 0.0815, 0.7437, 0.1298], ["O", 0.9292, 0.0094, 0.7043], ["O", 0.2744, 0.4861, 0.1786], ["O", 0.5895, 0.7352, 0.6178], ["In", 0.5154, 0.4183, 0.8544], ["O", 0.1707, 0.4994, 0.6255], ["O", 0.0306, 0.1014, 0.9947], ["In", 0.9301, 0.3809, 0.3493], ["O", 0.7595, 0.7043, 0.1211], ["O", 0.254, 0.6972, 0.3049], ["O", 0.2662, 0.2027, 0.2083], ["O", 0.5307, 0.6229, 0.2521], ["In", 0.2554, 0.3221, 0.0747], ["O", 0.5164, 0.1309, 0.2999], ["O", 0.4133, 0.9792, 0.5747], ["In", 0.9888, 0.8554, 0.6207], ["O", 0.57, 0.4948, 0.4512], ["O", 0.8591, 0.2962, 0.9856], ["In", 0.4589, 0.5141, 0.1213], ["O", 0.3332, 0.7601, 0.7163], ["O", 0.0522, 0.516, 0.3547], ["O", 0.0693, 0.9817, 0.265], ["In", 0.4801, 0.8604, 0.6955], ["O", 0.004, 0.5188, 0.7903], ["In", 0.6546, 0.4677, 0.2902], ["In", 0.7271, 0.5729, 0.9953], ["O", 0.0026, 0.2507, 0.2431]]}, "structure_after_r2scan": {"lattice_angstrom": [[11.601, -0.189, 0.01], [-0.189, 11.128, -0.018], [0.01, -0.018, 11.802]], "sites_fractional": [["O", 0.4659, 0.1506, 0.7639], ["In", 0.4361, 0.9889, 0.3904], ["O", 0.6444, 0.961, 0.7058], ["O", 0.3729, 0.6877, 0.0664], ["In", 0.9758, 0.4196, 0.9499], ["O", 0.1602, 0.8635, 0.5072], ["In", 0.3262, 0.043, 0.093], ["In", 0.1989, 0.6238, 0.0665], ["In", 0.8604, 0.6725, 0.4479], ["O", 0.484, 0.8145, 0.3782], ["O", 0.2156, 0.9169, 0.0014], ["In", 0.8962, 0.9555, 0.3233], ["O", 0.0163, 0.6596, 0.5371], ["In", 0.0402, 0.9271, 0.0577], ["O", 0.7133, 0.9463, 0.2849], ["In", 0.9916, 0.6955, 0.8564], ["In", 0.6605, 0.7652, 0.2543], ["In", 0.2384, 0.8535, 0.8365], ["O", 0.8655, 0.8739, 0.5001], ["In", 0.9056, 0.1702, 0.1044], ["O", 0.4451, 0.8983, 0.8714], ["O", 0.8256, 0.5419, 0.3168], ["O", 0.92, 0.2513, 0.7401], ["O", 0.2279, 0.3422, 0.4017], ["O", 0.6685, 0.444, 0.1151], ["In", 0.8949, 0.1601, 0.5825], ["O", 0.15, 0.4351, 0.9862], ["O", 0.3568, 0.4132, 0.785], ["In", 0.0369, 0.1247, 0.815], ["O", 0.081, 0.1371, 0.5223], ["O", 0.8549, 0.1116, 0.4176], ["In", 0.1447, 0.3114, 0.5752], ["O", 0.5611, 0.843, 0.1196], ["O", 0.9562, 0.7745, 0.3204], ["O", 0.4352, 0.3618, 0.0165], ["O", 0.3035, 0.2454, 0.6148], ["O", 0.3505, 0.5735, 0.517], ["In", 0.6738, 0.3865, 0.5479], ["In", 0.5188, 0.7603, 0.9642], ["O", 0.7456, 0.4828, 0.8448], ["O", 0.9258, 0.5843, 0.0117], ["In", 0.7925, 0.8955, 0.8235], ["In", 0.2095, 0.6896, 0.587], ["O", 0.6144, 0.031, 0.4792], ["In", 0.9682, 0.5041, 0.6282], ["In", 0.5492, 0.1301, 0.6127], ["In", 0.5794, 0.2666, 0.0984], ["O", 0.2859, 0.1688, 0.9638], ["O", 0.5086, 0.0863, 0.0618], ["O", 0.2927, 0.1022, 0.4127], ["O", 0.973, 0.3558, 0.5158], ["In", 0.7015, 0.6215, 0.7249], ["O", 0.795, 0.535, 0.5862], ["O", 0.7254, 0.1738, 0.1652], ["In", 0.2989, 0.2062, 0.7932], ["In", 0.1929, 0.4839, 0.8102], ["O", 0.6928, 0.7301, 0.4245], ["O", 0.318, 0.9281, 0.239], ["O", 0.855, 0.7453, 0.7229], ["O", 0.6807, 0.7401, 0.8757], ["In", 0.5515, 0.0704, 0.89], ["In", 0.407, 0.4159, 0.6044], ["O", 0.496, 0.3643, 0.2408], ["In", 0.686, 0.9911, 0.1108], ["In", 0.6893, 0.14, 0.3466], ["O", 0.5692, 0.4662, 0.6901], ["O", 0.5448, 0.5742, 0.9629], ["O", 0.741, 0.324, 0.3828], ["O", 0.9446, 0.8562, 0.9216], ["In", 0.399, 0.7661, 0.2251], ["O", 0.1791, 0.6599, 0.8961], ["In", 0.1428, 0.8315, 0.3183], ["O", 0.7135, 0.2324, 0.642], ["In", 0.1379, 0.162, 0.3283], ["In", 0.2106, 0.5098, 0.3307], ["O", 0.1964, 0.0326, 0.7517], ["In", 0.3976, 0.2587, 0.3538], ["O", 0.1032, 0.7776, 0.7287], ["O", 0.5041, 0.2814, 0.5121], ["O", 0.8829, 0.9842, 0.1382], ["In", 0.511, 0.6587, 0.4694], ["O", 0.1374, 0.2891, 0.7754], ["In", 0.693, 0.8817, 0.541], ["In", 0.2331, 0.0374, 0.5723], ["O", 0.6175, 0.2622, 0.9095], ["In", 0.7673, 0.2916, 0.8177], ["O", 0.7139, 0.0133, 0.9364], ["In", 0.9371, 0.6432, 0.1888], ["O", 0.0896, 0.7504, 0.1381], ["O", 0.9246, 0.0086, 0.7076], ["O", 0.2808, 0.486, 0.1669], ["O", 0.5866, 0.7336, 0.6229], ["In", 0.5225, 0.4169, 0.8613], ["O", 0.162, 0.4991, 0.6327], ["O", 0.0313, 0.1074, 0.9888], ["In", 0.9213, 0.3797, 0.3428], ["O", 0.7732, 0.7031, 0.1345], ["O", 0.2547, 0.6904, 0.3241], ["O", 0.2708, 0.1956, 0.2006], ["O", 0.5296, 0.6233, 0.2519], ["In", 0.2619, 0.317, 0.0676], ["O", 0.5139, 0.1279, 0.2981], ["O", 0.4096, 0.983, 0.579], ["In", 0.9912, 0.853, 0.6196], ["O", 0.5773, 0.4959, 0.4484], ["O", 0.8592, 0.2904, 0.979], ["In", 0.4627, 0.5142, 0.1198], ["O", 0.3289, 0.7564, 0.7096], ["O", 0.0435, 0.5094, 0.2696], ["O", 0.0734, 0.9935, 0.2719], ["In", 0.4779, 0.8607, 0.697], ["O", 0.0004, 0.5151, 0.7995], ["In", 0.653, 0.466, 0.2919], ["In", 0.7327, 0.5818, 0.0014], ["O", 0.9976, 0.2479, 0.2429]]}, "run_times": ["r²SCAN and HSE06 on the channel's crystal in our DFT code (4 atoms): 11 s on 16 vCPUs (Intel Xeon).", "melt, quench and vibrations of the glass with PET-MAD, 6 runs (115 atoms): 1,498 to 3,510 s each on 4 vCPUs (AMD EPYC, Intel Xeon).", "r²SCAN relaxation of the glass in our DFT code, 6 runs (115 atoms): 99 to 531 s each on 16 vCPUs (AMD EPYC, Intel Xeon).", "levels of the glass in our DFT code, once with HSE06 and twice with dielectric-dependent PBE0, 6 runs (115 atoms): 359 to 813 s each on 16 vCPUs (AMD EPYC, Intel Xeon).", "melt and quench of the insulator on the channel with PET-MAD, 10 runs (302 atoms): 942 to 2,006 s each on 16 vCPUs (AMD EPYC, Intel Xeon).", "r²SCAN relaxation of the stack in our DFT code, 10 runs (392 atoms): 394 to 860 s each on 16 vCPUs (AMD EPYC, Intel Xeon)."]}